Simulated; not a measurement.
{"formula": "Lu4Zr3O12", "space_group": "P-1", "property": "infrared spectrum", "method": {"name": "r²SCAN, from the harmonic vibrations at Γ and the Born charges", "program": "dft", "known_error": "In our tests of r²SCAN on 200 measured infrared and Raman lines of 41 crystals, half of the frequencies were within 1.6% and nine in ten within 7%, soft ones worst, but no intensity was compared with a measurement."}, "notes": ["By symmetry, the optical modes are 27Ag, seen in Raman spectra alone; and 27Au, seen in infrared spectra alone.", "Only a few kinds of bond are examined in naming a mode's motion, so it may also stretch others.", "The lines are at their harmonic, transverse frequencies. Stability away from Γ wasn't calculated. Intensities are areas, averaged over directions and for a mole of the formula as it's written. A relative one has the largest as 100, and is null where symmetry forbids the line. Only the main shares of the kinetic energy are given.", "The remaining notes are on the crystal's structure and ground state.", "The gap in r²SCAN is typically 20 to 30% too narrow, by our tests."], "caution": "Some of these results are doubtful; see the notes after them.", "values": {"infrared_active_lines": 27, "strongest_line_cm-1": 357, "its_intensity_km_per_mol": 2475, "total_intensity_km_per_mol": 18933, "highest_polar_longitudinal_frequency_cm-1": 713, "lines": [{"frequency_cm-1": 100, "symmetry": "Au", "relative_intensity": 4, "raman_active": false, "kinetic_energy": "Lu 57%, Zr 21%, O 21%"}, {"frequency_cm-1": 100, "symmetry": "Ag", "relative_intensity": null, "raman_active": true, "kinetic_energy": "Lu 90%"}, {"frequency_cm-1": 103, "symmetry": "Ag", "relative_intensity": null, "raman_active": true, "kinetic_energy": "Lu 71%, Zr 23%"}, {"frequency_cm-1": 106, "symmetry": "Au", "relative_intensity": 10, "raman_active": false, "kinetic_energy": "Lu 65%, O 25%"}, {"frequency_cm-1": 117, "symmetry": "Ag", "relative_intensity": null, "raman_active": true, "kinetic_energy": "Lu 90%"}, {"frequency_cm-1": 122, "symmetry": "Ag", "relative_intensity": null, "raman_active": true, "kinetic_energy": "Lu 90%"}, {"frequency_cm-1": 123, "symmetry": "Au", "relative_intensity": 3, "raman_active": false, "kinetic_energy": "Lu 54%, Zr 37%"}, {"frequency_cm-1": 138, "symmetry": "Au", "relative_intensity": 7, "raman_active": false, "kinetic_energy": "Lu 54%, O 34%"}, {"frequency_cm-1": 151, "symmetry": "Ag", "relative_intensity": null, "raman_active": true, "kinetic_energy": "Lu 85%"}, {"frequency_cm-1": 161, "symmetry": "Ag", "relative_intensity": null, "raman_active": true, "kinetic_energy": "Lu 80%, Zr 15%"}, {"frequency_cm-1": 168, "symmetry": "Au", "relative_intensity": 3, "raman_active": false, "kinetic_energy": "Zr 63%, Lu 30%"}, {"frequency_cm-1": 173, "symmetry": "Ag", "relative_intensity": null, "raman_active": true, "kinetic_energy": "Zr 39%, Lu 39%, O 21%"}, {"frequency_cm-1": 178, "symmetry": "Au", "relative_intensity": 8, "raman_active": false, "kinetic_energy": "Lu 47%, Zr 44%"}, {"frequency_cm-1": 186, "symmetry": "Au", "relative_intensity": 26, "raman_active": false, "kinetic_energy": "O 53%, Lu 30%, Zr 17%"}, {"frequency_cm-1": 198, "symmetry": "Au", "relative_intensity": 10, "raman_active": false, "kinetic_energy": "Zr 57%, Lu 22%, O 21%"}, {"frequency_cm-1": 218, "symmetry": "Au", "relative_intensity": 15, "raman_active": false, "kinetic_energy": "Zr 48%, O 37%"}, {"frequency_cm-1": 221, "symmetry": "Ag", "relative_intensity": null, "raman_active": true, "kinetic_energy": "Zr 55%, O 25%, Lu 20%"}, {"frequency_cm-1": 249, "symmetry": "Ag", "relative_intensity": null, "raman_active": true, "kinetic_energy": "Zr 63%, O 27%"}, {"frequency_cm-1": 259, "symmetry": "Au", "relative_intensity": 92, "raman_active": false, "kinetic_energy": "O 58%, Zr 32%", "motion": "stretches Lu–O"}, {"frequency_cm-1": 276, "symmetry": "Au", "relative_intensity": 41, "raman_active": false, "kinetic_energy": "Zr 46%, O 43%"}, {"frequency_cm-1": 286, "symmetry": "Ag", "relative_intensity": null, "raman_active": true, "kinetic_energy": "O 86%", "motion": "stretches Lu–O"}, {"frequency_cm-1": 288, "symmetry": "Au", "relative_intensity": 5, "raman_active": false, "kinetic_energy": "Zr 53%, O 40%"}, {"frequency_cm-1": 293, "symmetry": "Ag", "relative_intensity": null, "raman_active": true, "kinetic_energy": "O 88%", "motion": "stretches Lu–O"}, {"frequency_cm-1": 320, "symmetry": "Ag", "relative_intensity": null, "raman_active": true, "kinetic_energy": "O 79%, Zr 17%"}, {"frequency_cm-1": 329, "symmetry": "Ag", "relative_intensity": null, "raman_active": true, "kinetic_energy": "O 91%", "motion": "stretches Lu–O"}, {"frequency_cm-1": 336, "symmetry": "Au", "relative_intensity": 78, "raman_active": false, "kinetic_energy": "O 85%", "motion": "stretches Lu–O"}, {"frequency_cm-1": 342, "symmetry": "Au", "relative_intensity": 85, "raman_active": false, "kinetic_energy": "O 91%", "motion": "stretches Lu–O"}, {"frequency_cm-1": 346, "symmetry": "Ag", "relative_intensity": null, "raman_active": true, "kinetic_energy": "O 93%", "motion": "stretches Lu–O"}, {"frequency_cm-1": 357, "symmetry": "Au", "relative_intensity": 100, "raman_active": false, "kinetic_energy": "O 83%, Zr 16%"}, {"frequency_cm-1": 366, "symmetry": "Au", "relative_intensity": 39, "raman_active": false, "kinetic_energy": "O 93%", "motion": "stretches Lu–O"}, {"frequency_cm-1": 383, "symmetry": "Au", "relative_intensity": 58, "raman_active": false, "kinetic_energy": "O 82%, Zr 17%", "motion": "stretches Lu–O"}, {"frequency_cm-1": 383, "symmetry": "Ag", "relative_intensity": null, "raman_active": true, "kinetic_energy": "O 94%", "motion": "stretches Lu–O"}, {"frequency_cm-1": 385, "symmetry": "Au", "relative_intensity": 32, "raman_active": false, "kinetic_energy": "O 88%", "motion": "stretches Zr–O"}, {"frequency_cm-1": 395, "symmetry": "Ag", "relative_intensity": null, "raman_active": true, "kinetic_energy": "O 91%"}, {"frequency_cm-1": 412, "symmetry": "Ag", "relative_intensity": null, "raman_active": true, "kinetic_energy": "O 97%", "motion": "stretches Lu–O"}, {"frequency_cm-1": 413, "symmetry": "Au", "relative_intensity": 42, "raman_active": false, "kinetic_energy": "O 94%", "motion": "stretches Lu–O"}, {"frequency_cm-1": 426, "symmetry": "Au", "relative_intensity": 3, "raman_active": false, "kinetic_energy": "O 97%", "motion": "stretches Lu–O and Zr–O"}, {"frequency_cm-1": 430, "symmetry": "Au", "relative_intensity": 38, "raman_active": false, "kinetic_energy": "O 92%", "motion": "stretches Lu–O and Zr–O"}, {"frequency_cm-1": 432, "symmetry": "Ag", "relative_intensity": null, "raman_active": true, "kinetic_energy": "O 98%", "motion": "stretches Lu–O"}, {"frequency_cm-1": 451, "symmetry": "Ag", "relative_intensity": null, "raman_active": true, "kinetic_energy": "O 99%", "motion": "stretches Lu–O"}, {"frequency_cm-1": 488, "symmetry": "Ag", "relative_intensity": null, "raman_active": true, "kinetic_energy": "O 94%", "motion": "stretches Zr–O"}, {"frequency_cm-1": 495, "symmetry": "Ag", "relative_intensity": null, "raman_active": true, "kinetic_energy": "O 97%", "motion": "stretches Lu–O and Zr–O"}, {"frequency_cm-1": 505, "symmetry": "Au", "relative_intensity": 8, "raman_active": false, "kinetic_energy": "O 98%", "motion": "stretches Zr–O and Lu–O"}, {"frequency_cm-1": 521, "symmetry": "Ag", "relative_intensity": null, "raman_active": true, "kinetic_energy": "O 100%", "motion": "stretches Zr–O and Lu–O"}, {"frequency_cm-1": 527, "symmetry": "Au", "relative_intensity": 22, "raman_active": false, "kinetic_energy": "O 98%", "motion": "stretches Zr–O and Lu–O"}, {"frequency_cm-1": 540, "symmetry": "Ag", "relative_intensity": null, "raman_active": true, "kinetic_energy": "O 98%", "motion": "stretches Lu–O and Zr–O"}, {"frequency_cm-1": 540, "symmetry": "Au", "relative_intensity": 3, "raman_active": false, "kinetic_energy": "O 98%", "motion": "stretches Zr–O and Lu–O"}, {"frequency_cm-1": 573, "symmetry": "Ag", "relative_intensity": null, "raman_active": true, "kinetic_energy": "O 100%", "motion": "stretches Zr–O"}, {"frequency_cm-1": 577, "symmetry": "Au", "relative_intensity": 8, "raman_active": false, "kinetic_energy": "O 97%", "motion": "stretches Lu–O"}, {"frequency_cm-1": 588, "symmetry": "Au", "relative_intensity": 12, "raman_active": false, "kinetic_energy": "O 98%", "motion": "stretches Lu–O"}, {"frequency_cm-1": 633, "symmetry": "Ag", "relative_intensity": null, "raman_active": true, "kinetic_energy": "O 98%", "motion": "stretches Lu–O"}, {"frequency_cm-1": 660, "symmetry": "Au", "relative_intensity": 13, "raman_active": false, "kinetic_energy": "O 98%", "motion": "stretches Zr–O"}, {"frequency_cm-1": 680, "symmetry": "Ag", "relative_intensity": null, "raman_active": true, "kinetic_energy": "O 98%", "motion": "stretches Zr–O and Lu–O"}, {"frequency_cm-1": 724, "symmetry": "Ag", "relative_intensity": null, "raman_active": true, "kinetic_energy": "O 99%", "motion": "stretches Zr–O"}]}, "structure": {"cell": {"a": 6.267, "b": 6.287, "c": 6.432, "alpha": 99.78, "beta": 98.94, "gamma": 99.42}, "sites": [["Lu", "2i", 0.307, 0.1355, 0.6108], ["Lu", "2i", 0.3892, 0.6984, 0.865], ["Zr", "1a", 0, 0, 0], ["Zr", "2i", 0.1498, 0.6048, 0.3257], ["O", "2i", 0.0335, 0.6767, 0.8922], ["O", "2i", 0.0814, 0.9207, 0.3111], ["O", "2i", 0.1736, 0.4278, 0.5738], ["O", "2i", 0.3162, 0.0706, 0.9404], ["O", "2i", 0.4153, 0.5804, 0.1783], ["O", "2i", 0.416, 0.8132, 0.5683]], "relaxed_in": "r²SCAN", "starting_structure": "a calculated one from the Materials Project"}, "ground_state": {"method": "r²SCAN", "program": "dft", "energy_above_hull_meV_per_atom": 0, "magnetic_order": "none"}, "notes_on_the_results": {"notes": ["The second strongest line, at 259 cm⁻¹, is 92% as strong as the strongest, so a small error could make them change places.", "The Born charges, as means over directions and each element's atoms, are 3.75 for Lu, 5.24 for Zr and −2.56 for O. A line's dipole needn't follow from the mean Born charges, since their principal values run from −3.95 to −1.70 for O."]}, "run_times": {"this_property": ["r²SCAN DFPT Γ-point phonons, permittivity and Born charges with their ground state (19 atoms, 48 k-points, further k-points of its own for the field's response): 73 s on 16 vCPUs (AMD EPYC)."]}}